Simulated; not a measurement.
{"material": "amorphous Ge₀.₉Al₀.₁O₁.₉₅ on 4H-SiC", "family": "amorphous insulators on GaN and silicon carbide", "design": {"channel": "4H-SiC", "host": "Ge", "guest": "Al", "share": 0.1, "nitrogen": 0}, "what": "one periodic stack of amorphous Ge₀.₉Al₀.₁O₁.₉₅ and 4H-SiC(0001), with two interfaces", "formula": "Al4C120Ge33H24O84Si120", "method": "Quenched from the melt with the learned potential PET-MAD, and partly relaxed in r²SCAN with the channel's inner planes held. The barriers use this stack's line-up, HSE06 edges for the channel, and dielectric-dependent PBE0 edges for the vibrating glass. The channel is two mirrored halves, whose backs are capped with hydrogen and face each other across a gap.", "check_against_measurements": {"summary": "Barriers for holes were compared with 18 photoemission values from three groups, mostly of simple oxides on GaN. A change of insulator within one group's values was 0.63 eV off, against 1.03 eV for predicting no change, but among the metal oxides alone it was hardly better than predicting no change. Barriers for electrons failed the same check (1.6 eV off, no better than no change), and oxynitrides, the interface's own dipole and the other properties are unchecked.", "properties": {"barrier for holes": {"bar": "missed, with an error in a change of 0.63 eV, where 0.5 was allowed and predicting no change gives 1.03", "least_change_taken_as_resolved": "0.65 eV"}}, "failed": {"barrier for electrons": "an error in a change of 1.63 eV, against a bar of 0.50 and 1.60 for predicting no change"}}, "caveats": ["The hybrid's gaps of these glasses can miss those of real films by about 2 eV either way. Silica's is 9.9 eV against a measured 8.9 (Afanas'ev and Stesmans, 2000), and MgO's barriers on GaN are 2.3 eV for holes and 0.1 for electrons, against a measured 1.2 and 2.8 (Supardan and colleagues, 2019)."], "caution": "Some of these results are doubtful; see the notes after them.", "quench_ps": 13.8, "barriers_ev": {"electrons": -0.433, "holes": 4.054}, "r2scan_gap_at_one_k_point_ev": 0.171, "largest_force_left_ev_angstrom": 0.051, "structure_from_learned_potential": {"lattice_angstrom": [[9.228, 5.328, 0.0], [-9.228, 5.328, 0.0], [0.0, 0.0, 48.685]], "sites_fractional": [["Si", 0.0073, 0.5061, 0.5632], ["Si", 0.1698, 0.8421, 0.5626], ["Si", 0.9992, 0.0088, 0.5638], ["Si", 0.1742, 0.338, 0.5617], ["Si", 0.3352, 0.6761, 0.5617], ["Si", 0.3339, 0.1721, 0.5606], ["Si", 0.5021, 0.5126, 0.5603], ["Si", 0.6743, 0.8484, 0.5645], ["Si", 0.5019, 0.0082, 0.5622], ["Si", 0.6669, 0.345, 0.5649], ["Si", 0.8294, 0.6685, 0.5644], ["Si", 0.8362, 0.1767, 0.5615], ["C", 0.1681, 0.6745, 0.5496], ["C", 0.3352, 0.0055, 0.5485], ["C", 0.1664, 0.1692, 0.5491], ["C", 0.3345, 0.5081, 0.5488], ["C", 0.5049, 0.8413, 0.5506], ["C", 0.5015, 0.3423, 0.5497], ["C", 0.6701, 0.6781, 0.55], ["C", 0.8357, 0.0087, 0.5493], ["C", 0.6679, 0.1772, 0.5506], ["C", 0.8372, 0.5051, 0.5512], ["C", 0.9986, 0.8382, 0.552], ["C", 0.0064, 0.34, 0.5498], ["Si", 0.1665, 0.6679, 0.5111], ["Si", 0.3335, 0.0004, 0.5106], ["Si", 0.1658, 0.1664, 0.5108], ["Si", 0.3333, 0.5012, 0.5105], ["Si", 0.5014, 0.8347, 0.5115], ["Si", 0.5007, 0.3347, 0.511], ["Si", 0.6677, 0.6694, 0.5113], ["Si", 0.8335, 0.0009, 0.5111], ["Si", 0.6666, 0.169, 0.5115], ["Si", 0.8339, 0.5006, 0.5119], ["Si", 0.9993, 0.834, 0.512], ["Si", 0.0011, 0.3344, 0.5111], ["C", 0.1667, 0.5, 0.4983], ["C", 0.3333, 0.8333, 0.4983], ["C", 0.1667, 1.0, 0.4983], ["C", 0.3333, 0.3333, 0.4983], ["C", 0.5, 0.6667, 0.4983], ["C", 0.5, 0.1667, 0.4983], ["C", 0.6667, 0.5, 0.4983], ["C", 0.8333, 0.8333, 0.4983], ["C", 0.6667, 1.0, 0.4983], ["C", 0.8333, 0.3333, 0.4983], ["C", 0.0, 0.6667, 0.4983], ["C", 0.0, 0.1667, 0.4983], ["Si", 0.1667, 0.5, 0.4595], ["Si", 0.3333, 0.8333, 0.4595], ["Si", 0.1667, 1.0, 0.4595], ["Si", 0.3333, 0.3333, 0.4595], ["Si", 0.5, 0.6667, 0.4595], ["Si", 0.5, 0.1667, 0.4595], ["Si", 0.6667, 0.5, 0.4595], ["Si", 0.8333, 0.8333, 0.4595], ["Si", 0.6667, 1.0, 0.4595], ["Si", 0.8333, 0.3333, 0.4595], ["Si", 0.0, 0.6667, 0.4595], ["Si", 0.0, 0.1667, 0.4595], ["C", 0.1667, 0.6667, 0.4465], ["C", 0.3333, 0.0, 0.4465], ["C", 0.1667, 0.1667, 0.4465], ["C", 0.3333, 0.5, 0.4465], ["C", 0.5, 0.8333, 0.4465], ["C", 0.5, 0.3333, 0.4465], ["C", 0.6667, 0.6667, 0.4465], ["C", 0.8333, 0.0, 0.4465], ["C", 0.6667, 0.1667, 0.4465], ["C", 0.8333, 0.5, 0.4465], ["C", 0.0, 0.8333, 0.4465], ["C", 0.0, 0.3333, 0.4465], ["Si", 0.1667, 0.6667, 0.4077], ["Si", 0.3333, 0.0, 0.4077], ["Si", 0.1667, 0.1667, 0.4077], ["Si", 0.3333, 0.5, 0.4077], ["Si", 0.5, 0.8333, 0.4077], ["Si", 0.5, 0.3333, 0.4077], ["Si", 0.6667, 0.6667, 0.4077], ["Si", 0.8333, 0.0, 0.4077], ["Si", 0.6667, 0.1667, 0.4077], ["Si", 0.8333, 0.5, 0.4077], ["Si", 0.0, 0.8333, 0.4077], ["Si", 0.0, 0.3333, 0.4077], ["C", 1.0, 0.5, 0.3949], ["C", 0.1667, 0.8333, 0.3949], ["C", 0.0, 0.0, 0.3949], ["C", 0.1667, 0.3333, 0.3949], ["C", 0.3333, 0.6667, 0.3949], ["C", 0.3333, 0.1667, 0.3949], ["C", 0.5, 0.5, 0.3949], ["C", 0.6667, 0.8333, 0.3949], ["C", 0.5, 1.0, 0.3949], ["C", 0.6667, 0.3333, 0.3949], ["C", 0.8333, 0.6667, 0.3949], ["C", 0.8333, 0.1667, 0.3949], ["Si", 1.0, 0.5, 0.356], ["Si", 0.1667, 0.8333, 0.356], ["Si", 0.0, 0.0, 0.356], ["Si", 0.1667, 0.3333, 0.356], ["Si", 0.3333, 0.6667, 0.356], ["Si", 0.3333, 0.1667, 0.356], ["Si", 0.5, 0.5, 0.356], ["Si", 0.6667, 0.8333, 0.356], ["Si", 0.5, 1.0, 0.356], ["Si", 0.6667, 0.3333, 0.356], ["Si", 0.8333, 0.6667, 0.356], ["Si", 0.8333, 0.1667, 0.356], ["C", 0.1667, 0.6667, 0.3431], ["C", 0.3333, 0.0, 0.3431], ["C", 0.1667, 0.1667, 0.3431], ["C", 0.3333, 0.5, 0.3431], ["C", 0.5, 0.8333, 0.3431], ["C", 0.5, 0.3333, 0.3431], ["C", 0.6667, 0.6667, 0.3431], ["C", 0.8333, 0.0, 0.3431], ["C", 0.6667, 0.1667, 0.3431], ["C", 0.8333, 0.5, 0.3431], ["C", 0.0, 0.8333, 0.3431], ["C", 0.0, 0.3333, 0.3431], ["H", 0.1667, 0.6667, 0.3211], ["H", 0.3333, 0.0, 0.3211], ["H", 0.1667, 0.1667, 0.3211], ["H", 0.3333, 0.5, 0.3211], ["H", 0.5, 0.8333, 0.3211], ["H", 0.5, 0.3333, 0.3211], ["H", 0.6667, 0.6667, 0.3211], ["H", 0.8333, 0.0, 0.3211], ["H", 0.6667, 0.1667, 0.3211], ["H", 0.8333, 0.5, 0.3211], ["H", 0.0, 0.8333, 0.3211], ["H", 0.0, 0.3333, 0.3211], ["Si", 0.9941, 0.4999, 0.9972], ["Si", 0.172, 0.8384, 0.9988], ["Si", 0.0013, 0.0018, 0.9966], ["Si", 0.1693, 0.339, 0.9984], ["Si", 0.3367, 0.6673, 0.9995], ["Si", 0.3339, 0.1735, 0.999], ["Si", 0.5001, 0.502, 0.0013], ["Si", 0.6659, 0.8343, 0.0015], ["Si", 0.5005, 0.0, 0.0009], ["Si", 0.6607, 0.3306, 0.9986], ["Si", 0.8286, 0.6655, 0.9993], ["Si", 0.8315, 0.1667, 0.0001], ["C", 0.1666, 0.6663, 0.0109], ["C", 0.3351, 0.0047, 0.0127], ["C", 0.1642, 0.1683, 0.0116], ["C", 0.334, 0.5023, 0.0135], ["C", 0.4993, 0.8333, 0.0136], ["C", 0.4997, 0.3362, 0.0135], ["C", 0.6667, 0.6688, 0.0137], ["C", 0.8345, 0.0002, 0.0123], ["C", 0.6658, 0.1673, 0.0131], ["C", 0.8298, 0.4993, 0.0118], ["C", 0.0001, 0.8337, 0.011], ["C", 0.9996, 0.336, 0.0116], ["Si", 0.1662, 0.6661, 0.0507], ["Si", 0.3335, 0.0011, 0.0514], ["Si", 0.1659, 0.1667, 0.0507], ["Si", 0.3331, 0.5001, 0.0518], ["Si", 0.4996, 0.833, 0.0521], ["Si", 0.4999, 0.3336, 0.0517], ["Si", 0.6669, 0.6669, 0.0521], ["Si", 0.8343, 0.0002, 0.0513], ["Si", 0.6665, 0.1671, 0.0516], ["Si", 0.8328, 0.4997, 0.0509], ["Si", 0.0002, 0.8337, 0.0506], ["Si", 0.0002, 0.3343, 0.0508], ["C", 0.1667, 0.5, 0.0645], ["C", 0.3333, 0.8333, 0.0645], ["C", 0.1667, 1.0, 0.0645], ["C", 0.3333, 0.3333, 0.0645], ["C", 0.5, 0.6667, 0.0645], ["C", 0.5, 0.1667, 0.0645], ["C", 0.6667, 0.5, 0.0645], ["C", 0.8333, 0.8333, 0.0645], ["C", 0.6667, 1.0, 0.0645], ["C", 0.8333, 0.3333, 0.0645], ["C", 0.0, 0.6667, 0.0645], ["C", 0.0, 0.1667, 0.0645], ["Si", 0.1667, 0.5, 0.1034], ["Si", 0.3333, 0.8333, 0.1034], ["Si", 0.1667, 1.0, 0.1034], ["Si", 0.3333, 0.3333, 0.1034], ["Si", 0.5, 0.6667, 0.1034], ["Si", 0.5, 0.1667, 0.1034], ["Si", 0.6667, 0.5, 0.1034], ["Si", 0.8333, 0.8333, 0.1034], ["Si", 0.6667, 1.0, 0.1034], ["Si", 0.8333, 0.3333, 0.1034], ["Si", 0.0, 0.6667, 0.1034], ["Si", 0.0, 0.1667, 0.1034], ["C", 0.1667, 0.6667, 0.1164], ["C", 0.3333, 0.0, 0.1164], ["C", 0.1667, 0.1667, 0.1164], ["C", 0.3333, 0.5, 0.1164], ["C", 0.5, 0.8333, 0.1164], ["C", 0.5, 0.3333, 0.1164], ["C", 0.6667, 0.6667, 0.1164], ["C", 0.8333, 0.0, 0.1164], ["C", 0.6667, 0.1667, 0.1164], ["C", 0.8333, 0.5, 0.1164], ["C", 0.0, 0.8333, 0.1164], ["C", 0.0, 0.3333, 0.1164], ["Si", 0.1667, 0.6667, 0.1552], ["Si", 0.3333, 0.0, 0.1552], ["Si", 0.1667, 0.1667, 0.1552], ["Si", 0.3333, 0.5, 0.1552], ["Si", 0.5, 0.8333, 0.1552], ["Si", 0.5, 0.3333, 0.1552], ["Si", 0.6667, 0.6667, 0.1552], ["Si", 0.8333, 0.0, 0.1552], ["Si", 0.6667, 0.1667, 0.1552], ["Si", 0.8333, 0.5, 0.1552], ["Si", 0.0, 0.8333, 0.1552], ["Si", 0.0, 0.3333, 0.1552], ["C", 1.0, 0.5, 0.168], ["C", 0.1667, 0.8333, 0.168], ["C", 0.0, 0.0, 0.168], ["C", 0.1667, 0.3333, 0.168], ["C", 0.3333, 0.6667, 0.168], ["C", 0.3333, 0.1667, 0.168], ["C", 0.5, 0.5, 0.168], ["C", 0.6667, 0.8333, 0.168], ["C", 0.5, 1.0, 0.168], ["C", 0.6667, 0.3333, 0.168], ["C", 0.8333, 0.6667, 0.168], ["C", 0.8333, 0.1667, 0.168], ["Si", 1.0, 0.5, 0.2069], ["Si", 0.1667, 0.8333, 0.2069], ["Si", 0.0, 0.0, 0.2069], ["Si", 0.1667, 0.3333, 0.2069], ["Si", 0.3333, 0.6667, 0.2069], ["Si", 0.3333, 0.1667, 0.2069], ["Si", 0.5, 0.5, 0.2069], ["Si", 0.6667, 0.8333, 0.2069], ["Si", 0.5, 1.0, 0.2069], ["Si", 0.6667, 0.3333, 0.2069], ["Si", 0.8333, 0.6667, 0.2069], ["Si", 0.8333, 0.1667, 0.2069], ["C", 0.1667, 0.6667, 0.2198], ["C", 0.3333, 0.0, 0.2198], ["C", 0.1667, 0.1667, 0.2198], ["C", 0.3333, 0.5, 0.2198], ["C", 0.5, 0.8333, 0.2198], ["C", 0.5, 0.3333, 0.2198], ["C", 0.6667, 0.6667, 0.2198], ["C", 0.8333, 0.0, 0.2198], ["C", 0.6667, 0.1667, 0.2198], ["C", 0.8333, 0.5, 0.2198], ["C", 0.0, 0.8333, 0.2198], ["C", 0.0, 0.3333, 0.2198], ["H", 0.1667, 0.6667, 0.2418], ["H", 0.3333, 0.0, 0.2418], ["H", 0.1667, 0.1667, 0.2418], ["H", 0.3333, 0.5, 0.2418], ["H", 0.5, 0.8333, 0.2418], ["H", 0.5, 0.3333, 0.2418], ["H", 0.6667, 0.6667, 0.2418], ["H", 0.8333, 0.0, 0.2418], ["H", 0.6667, 0.1667, 0.2418], ["H", 0.8333, 0.5, 0.2418], ["H", 0.0, 0.8333, 0.2418], ["H", 0.0, 0.3333, 0.2418], ["O", 0.7821, 0.2844, 0.9203], ["O", 0.1488, 0.6772, 0.6425], ["O", 0.0403, 0.2033, 0.8152], ["Ge", 0.055, 0.8766, 0.6999], ["Al", 0.4907, 0.2508, 0.9431], ["Ge", 0.674, 0.6879, 0.9478], ["O", 0.5105, 0.6333, 0.7378], ["O", 0.5033, 0.8967, 0.7145], ["Ge", 0.7317, 0.6917, 0.6775], ["O", 0.0298, 0.5044, 0.5966], ["O", 0.0058, 0.4517, 0.8191], ["O", 0.1112, 0.8843, 0.9192], ["Ge", 0.8446, 0.231, 0.6679], ["Ge", 0.5626, 0.5076, 0.7276], ["O", 0.782, 0.1915, 0.8372], ["O", 0.3649, 0.6711, 0.9651], ["O", 0.4935, 0.9121, 0.659], ["Ge", 0.1958, 0.9992, 0.758], ["O", 0.2349, 0.8023, 0.8172], ["O", 0.3425, 0.1911, 0.9663], ["O", 0.3481, 0.8106, 0.9232], ["O", 0.8908, 0.5757, 0.9109], ["O", 0.1929, 0.0535, 0.6891], ["O", 0.0585, 0.3154, 0.8676], ["Ge", 0.6519, 0.5074, 0.6179], ["O", 0.7158, 0.9605, 0.749], ["O", 0.523, 0.6425, 0.9243], ["Al", 0.9965, 0.998, 0.9274], ["Ge", 0.3478, 0.4215, 0.6183], ["Ge", 0.3522, 0.1802, 0.7068], ["O", 0.6553, 0.3629, 0.5983], ["O", 0.9891, 0.0245, 0.5975], ["O", 0.4725, 0.3938, 0.6362], ["Ge", 0.9312, 0.4592, 0.929], ["O", 0.1934, 0.3704, 0.9659], ["O", 0.8267, 0.1613, 0.9673], ["Ge", 0.3026, 0.9577, 0.8378], ["Ge", 0.3403, 0.0188, 0.6094], ["Ge", 0.1853, 0.5838, 0.6178], ["O", 0.741, 0.6013, 0.6483], ["O", 0.6403, 0.3139, 0.9659], ["O", 0.9991, 0.0008, 0.9634], ["Ge", 0.1165, 0.6065, 0.6762], ["O", 0.649, 0.9665, 0.9228], ["Al", 0.3425, 0.5028, 0.947], ["O", 0.2962, 0.4126, 0.9134], ["O", 0.8227, 0.8066, 0.9214], ["O", 0.9008, 0.8518, 0.6817], ["O", 0.801, 0.6585, 0.9657], ["O", 0.3555, 0.3057, 0.8118], ["O", 0.8874, 0.4053, 0.7612], ["O", 0.2005, 0.337, 0.5949], ["O", 0.8946, 0.6258, 0.7925], ["Ge", 0.466, 0.7861, 0.6853], ["O", 0.4016, 0.4277, 0.8648], ["O", 0.4306, 0.3725, 0.7063], ["O", 0.5853, 0.7247, 0.6756], ["Ge", 0.8316, 0.6838, 0.8959], ["O", 0.6957, 0.8814, 0.5983], ["O", 0.6563, 0.304, 0.798], ["O", 0.0803, 0.4583, 0.9162], ["O", 0.0674, 0.7197, 0.6932], ["O", 0.2872, 0.6415, 0.6888], ["Ge", 0.636, 0.2151, 0.8301], ["O", 0.6085, 0.5525, 0.8175], ["Ge", 0.1774, 0.1595, 0.814], ["Ge", 0.5124, 0.085, 0.6628], ["Ge", 0.792, 0.1361, 0.9325], ["Ge", 0.279, 0.9227, 0.9348], ["O", 0.3292, 0.1629, 0.5941], ["O", 0.0516, 0.8884, 0.7357], ["O", 0.5018, 0.9828, 0.9675], ["O", 0.688, 0.218, 0.6524], ["O", 0.332, 0.6792, 0.5951], ["O", 0.1232, 0.0501, 0.7843], ["Ge", 0.4982, 0.8516, 0.9443], ["Ge", 0.5952, 0.7834, 0.7614], ["O", 0.7266, 0.7502, 0.776], ["O", 0.8391, 0.1819, 0.5949], ["O", 0.8824, 0.1129, 0.6467], ["O", 0.503, 0.5291, 0.5945], ["O", 0.7172, 0.5909, 0.7071], ["Ge", 0.4893, 0.4015, 0.8377], ["O", 0.4874, 0.1471, 0.6942], ["O", 0.1002, 0.081, 0.895], ["O", 0.5422, 0.3923, 0.9197], ["O", 0.411, 0.0909, 0.9237], ["O", 0.6533, 0.8241, 0.9666], ["O", 0.7982, 0.6499, 0.5971], ["O", 0.3663, 0.0666, 0.6433], ["O", 0.1527, 0.6263, 0.7722], ["Ge", 0.4853, 0.4827, 0.8985], ["O", 0.6609, 0.5986, 0.8809], ["O", 0.3203, 0.1611, 0.7418], ["O", 0.1886, 0.86, 0.5963], ["O", 0.5038, 0.5193, 0.9672], ["O", 0.9571, 0.7962, 0.8709], ["Ge", 0.7198, 0.5966, 0.7897], ["O", 0.4908, 0.0141, 0.5957], ["Ge", 0.8473, 0.0442, 0.6129], ["Ge", 0.1235, 0.9397, 0.8837], ["Ge", 0.6633, 0.0514, 0.7259], ["O", 0.9854, 0.4154, 0.6714], ["O", 0.4606, 0.7844, 0.7817], ["Ge", 0.7004, 0.3201, 0.7638], ["O", 0.5847, 0.3168, 0.8501], ["O", 0.976, 0.5042, 0.964], ["O", 0.1905, 0.8485, 0.966], ["O", 0.6399, 0.4589, 0.7579], ["O", 0.7921, 0.1414, 0.6999], ["O", 0.6196, 0.1737, 0.742], ["O", 0.2707, 0.9192, 0.8724], ["Al", 0.1024, 0.3184, 0.9025], ["Ge", 0.9866, 0.5251, 0.7888], ["O", 0.4803, 0.0458, 0.8253], ["Ge", 0.9763, 0.2935, 0.837], ["Ge", 0.2978, 0.7881, 0.7847], ["O", 0.2644, 0.4988, 0.6372], ["O", 0.9542, 0.1481, 0.9198], ["O", 0.3108, 0.9288, 0.7642], ["O", 0.1914, 0.0412, 0.8379]]}, "structure_after_r2scan": {"lattice_angstrom": [[9.228, 5.328, 0.0], [-9.228, 5.328, 0.0], [0.0, 0.0, 48.685]], "sites_fractional": [["Si", 0.005, 0.5005, 0.5633], ["Si", 0.1671, 0.8356, 0.5627], ["Si", 0.9985, 0.0019, 0.5634], ["Si", 0.1721, 0.3327, 0.5619], ["Si", 0.3326, 0.6709, 0.5624], ["Si", 0.3326, 0.167, 0.5614], ["Si", 0.5006, 0.507, 0.5604], ["Si", 0.6708, 0.8398, 0.5638], ["Si", 0.5011, 0.0028, 0.5625], ["Si", 0.6661, 0.338, 0.5645], ["Si", 0.8274, 0.6627, 0.5647], ["Si", 0.8353, 0.1702, 0.5625], ["C", 0.1664, 0.6694, 0.5498], ["C", 0.334, 0.001, 0.5491], ["C", 0.1659, 0.1649, 0.5494], ["C", 0.333, 0.5038, 0.5493], ["C", 0.5022, 0.8358, 0.5508], ["C", 0.4999, 0.3369, 0.5501], ["C", 0.6684, 0.672, 0.5499], ["C", 0.8343, 0.0032, 0.5495], ["C", 0.6677, 0.1714, 0.551], ["C", 0.8357, 0.5004, 0.5513], ["C", 0.997, 0.8324, 0.5519], ["C", 0.0038, 0.3343, 0.5503], ["Si", 0.1663, 0.6671, 0.5111], ["Si", 0.3333, 0.9999, 0.5108], ["Si", 0.1659, 0.1658, 0.5108], ["Si", 0.333, 0.5007, 0.5107], ["Si", 0.5006, 0.8336, 0.5114], ["Si", 0.5002, 0.3337, 0.5111], ["Si", 0.6675, 0.6683, 0.5111], ["Si", 0.8334, 0.0003, 0.5111], ["Si", 0.6669, 0.1679, 0.5116], ["Si", 0.8339, 0.5, 0.5118], ["Si", 0.9989, 0.8326, 0.5119], ["Si", 0.0006, 0.3332, 0.5112], ["C", 0.1667, 0.5, 0.4983], ["C", 0.3333, 0.8333, 0.4983], ["C", 0.1667, 1.0, 0.4983], ["C", 0.3333, 0.3333, 0.4983], ["C", 0.5, 0.6667, 0.4983], ["C", 0.5, 0.1667, 0.4983], ["C", 0.6667, 0.5, 0.4983], ["C", 0.8333, 0.8333, 0.4983], ["C", 0.6667, 1.0, 0.4983], ["C", 0.8333, 0.3333, 0.4983], ["C", 0.0, 0.6667, 0.4983], ["C", 0.0, 0.1667, 0.4983], ["Si", 0.1667, 0.5, 0.4595], ["Si", 0.3333, 0.8333, 0.4595], ["Si", 0.1667, 1.0, 0.4595], ["Si", 0.3333, 0.3333, 0.4595], ["Si", 0.5, 0.6667, 0.4595], ["Si", 0.5, 0.1667, 0.4595], ["Si", 0.6667, 0.5, 0.4595], ["Si", 0.8333, 0.8333, 0.4595], ["Si", 0.6667, 1.0, 0.4595], ["Si", 0.8333, 0.3333, 0.4595], ["Si", 0.0, 0.6667, 0.4595], ["Si", 0.0, 0.1667, 0.4595], ["C", 0.1667, 0.6667, 0.4465], ["C", 0.3333, 0.0, 0.4465], ["C", 0.1667, 0.1667, 0.4465], ["C", 0.3333, 0.5, 0.4465], ["C", 0.5, 0.8333, 0.4465], ["C", 0.5, 0.3333, 0.4465], ["C", 0.6667, 0.6667, 0.4465], ["C", 0.8333, 0.0, 0.4465], ["C", 0.6667, 0.1667, 0.4465], ["C", 0.8333, 0.5, 0.4465], ["C", 0.0, 0.8333, 0.4465], ["C", 0.0, 0.3333, 0.4465], ["Si", 0.1667, 0.6667, 0.4077], ["Si", 0.3333, 0.0, 0.4077], ["Si", 0.1667, 0.1667, 0.4077], ["Si", 0.3333, 0.5, 0.4077], ["Si", 0.5, 0.8333, 0.4077], ["Si", 0.5, 0.3333, 0.4077], ["Si", 0.6667, 0.6667, 0.4077], ["Si", 0.8333, 0.0, 0.4077], ["Si", 0.6667, 0.1667, 0.4077], ["Si", 0.8333, 0.5, 0.4077], ["Si", 0.0, 0.8333, 0.4077], ["Si", 0.0, 0.3333, 0.4077], ["C", 1.0, 0.5, 0.3949], ["C", 0.1667, 0.8333, 0.3949], ["C", 0.0, 0.0, 0.3949], ["C", 0.1667, 0.3333, 0.3949], ["C", 0.3333, 0.6667, 0.3949], ["C", 0.3333, 0.1667, 0.3949], ["C", 0.5, 0.5, 0.3949], ["C", 0.6667, 0.8333, 0.3949], ["C", 0.5, 1.0, 0.3949], ["C", 0.6667, 0.3333, 0.3949], ["C", 0.8333, 0.6667, 0.3949], ["C", 0.8333, 0.1667, 0.3949], ["Si", 1.0, 0.5, 0.356], ["Si", 0.1667, 0.8333, 0.356], ["Si", 0.0, 0.0, 0.356], ["Si", 0.1667, 0.3333, 0.356], ["Si", 0.3333, 0.6667, 0.356], ["Si", 0.3333, 0.1667, 0.356], ["Si", 0.5, 0.5, 0.356], ["Si", 0.6667, 0.8333, 0.356], ["Si", 0.5, 1.0, 0.356], ["Si", 0.6667, 0.3333, 0.356], ["Si", 0.8333, 0.6667, 0.356], ["Si", 0.8333, 0.1667, 0.356], ["C", 0.1667, 0.6667, 0.3431], ["C", 0.3333, 0.0, 0.3431], ["C", 0.1667, 0.1667, 0.3431], ["C", 0.3333, 0.5, 0.3431], ["C", 0.5, 0.8333, 0.3431], ["C", 0.5, 0.3333, 0.3431], ["C", 0.6667, 0.6667, 0.3431], ["C", 0.8333, 0.0, 0.3431], ["C", 0.6667, 0.1667, 0.3431], ["C", 0.8333, 0.5, 0.3431], ["C", 0.0, 0.8333, 0.3431], ["C", 0.0, 0.3333, 0.3431], ["H", 0.1667, 0.6667, 0.3211], ["H", 0.3333, 0.0, 0.3211], ["H", 0.1667, 0.1667, 0.3211], ["H", 0.3333, 0.5, 0.3211], ["H", 0.5, 0.8333, 0.3211], ["H", 0.5, 0.3333, 0.3211], ["H", 0.6667, 0.6667, 0.3211], ["H", 0.8333, 0.0, 0.3211], ["H", 0.6667, 0.1667, 0.3211], ["H", 0.8333, 0.5, 0.3211], ["H", 0.0, 0.8333, 0.3211], ["H", 0.0, 0.3333, 0.3211], ["Si", 0.993, 0.4952, 0.9982], ["Si", 0.1713, 0.8336, 0.9997], ["Si", 0.0002, 0.9961, 0.9965], ["Si", 0.1683, 0.3349, 0.9989], ["Si", 0.3354, 0.6628, 0.0004], ["Si", 0.3327, 0.1682, 0.9998], ["Si", 0.4994, 0.4973, 0.0024], ["Si", 0.6649, 0.8299, 0.0022], ["Si", 0.5002, 0.9962, 0.0013], ["Si", 0.6602, 0.3261, 0.9992], ["Si", 0.8283, 0.6617, 0.0002], ["Si", 0.8319, 0.1626, 0.0006], ["C", 0.1654, 0.662, 0.0114], ["C", 0.3348, 0.0007, 0.0131], ["C", 0.1628, 0.164, 0.0115], ["C", 0.333, 0.4981, 0.0139], ["C", 0.4988, 0.8297, 0.0138], ["C", 0.4991, 0.3318, 0.0138], ["C", 0.6659, 0.6652, 0.0142], ["C", 0.8341, 0.996, 0.0122], ["C", 0.6662, 0.1636, 0.0132], ["C", 0.829, 0.4956, 0.0122], ["C", 1.0, 0.8301, 0.0112], ["C", 0.9991, 0.332, 0.0119], ["Si", 0.1661, 0.6652, 0.051], ["Si", 0.3337, 0.0006, 0.0516], ["Si", 0.1653, 0.1658, 0.0507], ["Si", 0.3329, 0.4994, 0.052], ["Si", 0.4996, 0.8325, 0.0522], ["Si", 0.4999, 0.3329, 0.0519], ["Si", 0.6667, 0.6664, 0.0523], ["Si", 0.8342, 0.9994, 0.0513], ["Si", 0.6665, 0.1665, 0.0517], ["Si", 0.8324, 0.4989, 0.0511], ["Si", 0.0002, 0.8332, 0.0508], ["Si", 0.0, 0.3335, 0.051], ["C", 0.1667, 0.5, 0.0645], ["C", 0.3333, 0.8333, 0.0645], ["C", 0.1667, 1.0, 0.0645], ["C", 0.3333, 0.3333, 0.0645], ["C", 0.5, 0.6667, 0.0645], ["C", 0.5, 0.1667, 0.0645], ["C", 0.6667, 0.5, 0.0645], ["C", 0.8333, 0.8333, 0.0645], ["C", 0.6667, 1.0, 0.0645], ["C", 0.8333, 0.3333, 0.0645], ["C", 0.0, 0.6667, 0.0645], ["C", 0.0, 0.1667, 0.0645], ["Si", 0.1667, 0.5, 0.1034], ["Si", 0.3333, 0.8333, 0.1034], ["Si", 0.1667, 1.0, 0.1034], ["Si", 0.3333, 0.3333, 0.1034], ["Si", 0.5, 0.6667, 0.1034], ["Si", 0.5, 0.1667, 0.1034], ["Si", 0.6667, 0.5, 0.1034], ["Si", 0.8333, 0.8333, 0.1034], ["Si", 0.6667, 1.0, 0.1034], ["Si", 0.8333, 0.3333, 0.1034], ["Si", 0.0, 0.6667, 0.1034], ["Si", 0.0, 0.1667, 0.1034], ["C", 0.1667, 0.6667, 0.1164], ["C", 0.3333, 0.0, 0.1164], ["C", 0.1667, 0.1667, 0.1164], ["C", 0.3333, 0.5, 0.1164], ["C", 0.5, 0.8333, 0.1164], ["C", 0.5, 0.3333, 0.1164], ["C", 0.6667, 0.6667, 0.1164], ["C", 0.8333, 0.0, 0.1164], ["C", 0.6667, 0.1667, 0.1164], ["C", 0.8333, 0.5, 0.1164], ["C", 0.0, 0.8333, 0.1164], ["C", 0.0, 0.3333, 0.1164], ["Si", 0.1667, 0.6667, 0.1552], ["Si", 0.3333, 0.0, 0.1552], ["Si", 0.1667, 0.1667, 0.1552], ["Si", 0.3333, 0.5, 0.1552], ["Si", 0.5, 0.8333, 0.1552], ["Si", 0.5, 0.3333, 0.1552], ["Si", 0.6667, 0.6667, 0.1552], ["Si", 0.8333, 0.0, 0.1552], ["Si", 0.6667, 0.1667, 0.1552], ["Si", 0.8333, 0.5, 0.1552], ["Si", 0.0, 0.8333, 0.1552], ["Si", 0.0, 0.3333, 0.1552], ["C", 1.0, 0.5, 0.168], ["C", 0.1667, 0.8333, 0.168], ["C", 0.0, 0.0, 0.168], ["C", 0.1667, 0.3333, 0.168], ["C", 0.3333, 0.6667, 0.168], ["C", 0.3333, 0.1667, 0.168], ["C", 0.5, 0.5, 0.168], ["C", 0.6667, 0.8333, 0.168], ["C", 0.5, 1.0, 0.168], ["C", 0.6667, 0.3333, 0.168], ["C", 0.8333, 0.6667, 0.168], ["C", 0.8333, 0.1667, 0.168], ["Si", 1.0, 0.5, 0.2069], ["Si", 0.1667, 0.8333, 0.2069], ["Si", 0.0, 0.0, 0.2069], ["Si", 0.1667, 0.3333, 0.2069], ["Si", 0.3333, 0.6667, 0.2069], ["Si", 0.3333, 0.1667, 0.2069], ["Si", 0.5, 0.5, 0.2069], ["Si", 0.6667, 0.8333, 0.2069], ["Si", 0.5, 1.0, 0.2069], ["Si", 0.6667, 0.3333, 0.2069], ["Si", 0.8333, 0.6667, 0.2069], ["Si", 0.8333, 0.1667, 0.2069], ["C", 0.1667, 0.6667, 0.2198], ["C", 0.3333, 0.0, 0.2198], ["C", 0.1667, 0.1667, 0.2198], ["C", 0.3333, 0.5, 0.2198], ["C", 0.5, 0.8333, 0.2198], ["C", 0.5, 0.3333, 0.2198], ["C", 0.6667, 0.6667, 0.2198], ["C", 0.8333, 0.0, 0.2198], ["C", 0.6667, 0.1667, 0.2198], ["C", 0.8333, 0.5, 0.2198], ["C", 0.0, 0.8333, 0.2198], ["C", 0.0, 0.3333, 0.2198], ["H", 0.1667, 0.6667, 0.2418], ["H", 0.3333, 0.0, 0.2418], ["H", 0.1667, 0.1667, 0.2418], ["H", 0.3333, 0.5, 0.2418], ["H", 0.5, 0.8333, 0.2418], ["H", 0.5, 0.3333, 0.2418], ["H", 0.6667, 0.6667, 0.2418], ["H", 0.8333, 0.0, 0.2418], ["H", 0.6667, 0.1667, 0.2418], ["H", 0.8333, 0.5, 0.2418], ["H", 0.0, 0.8333, 0.2418], ["H", 0.0, 0.3333, 0.2418], ["O", 0.779, 0.2636, 0.9211], ["O", 0.1165, 0.6208, 0.6462], ["O", 0.001, 0.0952, 0.8242], ["Ge", 0.0208, 0.7787, 0.7056], ["Al", 0.4862, 0.2343, 0.9442], ["Ge", 0.6667, 0.6721, 0.9488], ["O", 0.4733, 0.5305, 0.7403], ["O", 0.4742, 0.8116, 0.7148], ["Ge", 0.7029, 0.615, 0.68], ["O", 0.0249, 0.4961, 0.5968], ["O", 0.9875, 0.3536, 0.8162], ["O", 0.1017, 0.8562, 0.9207], ["Ge", 0.8217, 0.1575, 0.6701], ["Ge", 0.5247, 0.4075, 0.7285], ["O", 0.7605, 0.1217, 0.8428], ["O", 0.3653, 0.6643, 0.966], ["O", 0.4555, 0.8345, 0.6591], ["Ge", 0.1712, 0.9114, 0.7631], ["O", 0.2303, 0.6964, 0.8248], ["O", 0.3407, 0.1818, 0.9671], ["O", 0.3507, 0.7996, 0.9243], ["O", 0.8561, 0.5455, 0.9159], ["O", 0.1624, 0.9491, 0.6936], ["O", 0.0521, 0.2889, 0.8688], ["Ge", 0.6507, 0.4908, 0.6171], ["O", 0.6867, 0.8591, 0.7484], ["O", 0.5154, 0.6247, 0.9251], ["Al", 0.9905, 0.9714, 0.9268], ["Ge", 0.3484, 0.4125, 0.6177], ["Ge", 0.3224, 0.0793, 0.71], ["O", 0.6556, 0.349, 0.5983], ["O", 0.9881, 0.0092, 0.5973], ["O", 0.4711, 0.3829, 0.636], ["Ge", 0.9194, 0.4405, 0.9309], ["O", 0.1929, 0.366, 0.9663], ["O", 0.8332, 0.1561, 0.9676], ["Ge", 0.281, 0.8641, 0.8409], ["Ge", 0.3367, 0.0074, 0.6092], ["Ge", 0.1791, 0.5678, 0.6179], ["O", 0.7414, 0.5614, 0.6489], ["O", 0.6387, 0.3056, 0.9664], ["O", 0.9955, 0.9865, 0.963], ["Ge", 0.0859, 0.5284, 0.6776], ["O", 0.6504, 0.9527, 0.9235], ["Al", 0.3436, 0.4966, 0.9479], ["O", 0.2882, 0.4007, 0.9138], ["O", 0.812, 0.7846, 0.9211], ["O", 0.8632, 0.7674, 0.6919], ["O", 0.7992, 0.6533, 0.9667], ["O", 0.3197, 0.2153, 0.8164], ["O", 0.8561, 0.3134, 0.7612], ["O", 0.1968, 0.3307, 0.5954], ["O", 0.8601, 0.5254, 0.7952], ["Ge", 0.4331, 0.707, 0.6848], ["O", 0.385, 0.3659, 0.8669], ["O", 0.3823, 0.2678, 0.7101], ["O", 0.5587, 0.6507, 0.6777], ["Ge", 0.8082, 0.6507, 0.8968], ["O", 0.6886, 0.8625, 0.5979], ["O", 0.6304, 0.2125, 0.7998], ["O", 0.0692, 0.4486, 0.9159], ["O", 0.017, 0.6153, 0.6979], ["O", 0.2556, 0.5668, 0.6911], ["Ge", 0.61, 0.1327, 0.8332], ["O", 0.5743, 0.4602, 0.8177], ["Ge", 0.1439, 0.0663, 0.8168], ["Ge", 0.4871, 0.0121, 0.6633], ["Ge", 0.7959, 0.1194, 0.9332], ["Ge", 0.2756, 0.9064, 0.9354], ["O", 0.3276, 0.155, 0.5954], ["O", 0.0323, 0.7869, 0.7415], ["O", 0.5034, 0.9779, 0.9678], ["O", 0.6655, 0.1451, 0.6552], ["O", 0.3265, 0.6734, 0.5962], ["O", 0.0959, 0.9882, 0.7838], ["Ge", 0.5002, 0.8427, 0.9458], ["Ge", 0.5653, 0.6861, 0.7622], ["O", 0.6976, 0.6536, 0.7766], ["O", 0.8388, 0.1663, 0.5963], ["O", 0.8675, 0.0558, 0.6472], ["O", 0.5027, 0.5216, 0.5948], ["O", 0.6696, 0.486, 0.7058], ["Ge", 0.459, 0.3192, 0.8404], ["O", 0.4641, 0.0607, 0.6964], ["O", 0.0726, 0.0267, 0.8914], ["O", 0.533, 0.3753, 0.9212], ["O", 0.3996, 0.0766, 0.924], ["O", 0.65, 0.814, 0.9669], ["O", 0.7944, 0.64, 0.5977], ["O", 0.3555, 0.0256, 0.6443], ["O", 0.1264, 0.5478, 0.7739], ["Ge", 0.4711, 0.4564, 0.8991], ["O", 0.6401, 0.5716, 0.8807], ["O", 0.3099, 0.057, 0.7451], ["O", 0.184, 0.8496, 0.5968], ["O", 0.5032, 0.512, 0.9682], ["O", 0.94, 0.7376, 0.8714], ["Ge", 0.6872, 0.4985, 0.7904], ["O", 0.4895, 0.0063, 0.5962], ["Ge", 0.8414, 0.0193, 0.6119], ["Ge", 0.1024, 0.8845, 0.8842], ["Ge", 0.6382, 0.9582, 0.7263], ["O", 0.9633, 0.3376, 0.6752], ["O", 0.4348, 0.6925, 0.783], ["Ge", 0.6692, 0.2227, 0.7653], ["O", 0.558, 0.2373, 0.8522], ["O", 0.9747, 0.4938, 0.9649], ["O", 0.1926, 0.8397, 0.967], ["O", 0.6076, 0.3606, 0.7586], ["O", 0.7706, 0.0601, 0.7015], ["O", 0.5911, 0.0687, 0.7456], ["O", 0.2506, 0.8575, 0.8758], ["Al", 0.0957, 0.31, 0.904], ["Ge", 0.9574, 0.4326, 0.7884], ["O", 0.4612, 0.9593, 0.8297], ["Ge", 0.9539, 0.2153, 0.8404], ["Ge", 0.2734, 0.694, 0.7901], ["O", 0.2685, 0.4912, 0.6374], ["O", 0.9605, 0.1337, 0.9202], ["O", 0.2812, 0.8512, 0.7776], ["O", 0.1585, 0.9323, 0.8353]]}, "definitions": "The barrier for holes is the channel's valence edge less the insulator's, and that for electrons is the insulator's conduction edge less the channel's. By our own rule, the glass's valence edge passes over one filled level for every 20 anions, which in oxides usually puts it 0.2 to 0.7 eV under the highest, and with nitrogen can put it further. Its conduction edge passes over up to as many empty levels that are spread over fewer than ten atoms.", "notes_on_the_results": {"known_limit": "Against 12 measured cases on GaN and SiC, ten of this method's conduction edges were within about 0.8 eV, as often high as low. MgO's was about 3 eV too low, and that of an oxide of Al and Ti 1.5 eV too high. So a change in the barrier for electrons between insulators was no better than predicting none. "}, "run_times": ["r²SCAN and HSE06 on the channel's crystal (8 atoms): 8 s on 16 vCPUs (Intel Xeon).", "melt, quench and vibrations of the glass with PET-MAD, 6 runs (115 atoms): 907 to 3,920 s each on 4 vCPUs (AMD EPYC, Intel Xeon).", "r²SCAN relaxation of the glass in the DFT code, 6 runs (115 atoms): 128 to 476 s each on 16 vCPUs (AMD EPYC, Intel Xeon).", "levels of the glass in the DFT code, once with HSE06 and twice with dielectric-dependent PBE0, 6 runs (115 atoms): 392 to 1,211 s each on 16 vCPUs (AMD EPYC).", "melt and quench of the insulator on the channel with PET-MAD, 10 runs (289 atoms): 684 to 1,157 s each on 16 vCPUs (AMD EPYC, Intel Xeon).", "r²SCAN relaxation of the stack in the DFT code, 10 runs (385 atoms): 258 to 454 s each on 16 vCPUs (AMD EPYC, Intel Xeon)."]}